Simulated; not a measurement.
{"formula": "BiSnSe3", "space_group": "P2_1/m", "property": "Bader charges", "method": {"name": "r²SCAN+rVV10, with Bader's analysis of the density", "program": "our DFT code", "known_error": "In our tests on over 100 crystals, our DFT code's and VASP's mean charges of an element differed by 0.01 e in the median, and by about 0.3 e at most, in perchlorates, where our DFT code's match a calculation with all the electrons."}, "notes": ["Sites are numbered by element in the order of the structure's list, and are given only where an element's atoms differ by 0.05 e or more.", "A Bader charge is not an oxidation state: in a salt it's usually smaller, and in an alloy it also counts how the atoms share the space.", "Our own script averages the atoms' charges, and gives any maximum of the density on a bond between two like atoms of a non-metal or metalloid to those atoms.", "Electrons between the atoms, as in an electride, count as an atom's unless the density has a maximum there.", "The values leave out spin–orbit coupling."], "structure": {"cell": {"a": 6.82, "b": 4.047, "c": 10.481, "beta": 98.55}, "sites": [["Bi", "2e", 0.1452, 0.25, 0.1459], ["Sn", "2e", 0.2709, 0.25, 0.5159], ["Se", "2e", 0.5428, 0.25, 0.3316], ["Se", "2e", 0.745, 0.25, 0.0191], ["Se", "2e", 0.9463, 0.25, 0.6504]], "relaxed_in": "r²SCAN+rVV10", "starting_structure": "a calculated one from the Alexandria database"}, "values": {"mean_charges_e": {"Bi": 1.1, "Sn": 1.11, "Se": -0.74}, "charges_of_unlike_sites_e": {"Se1": -0.75, "Se2": -0.66, "Se3": -0.8}, "mean_basin_volumes_Å3": {"Bi": 24.4, "Sn": 19.7, "Se": 33.0}}, "ground_state": {"method": "r²SCAN+rVV10", "program": "our DFT code", "energy_above_hull_meV_per_atom": 68, "magnetic_order": "none"}, "run_times": {"this_property": ["Our DFT code, r²SCAN+rVV10 single point with Bader charges (10 atoms, 288 k-points): 23 s on 16 vCPUs (AMD EPYC)."]}}